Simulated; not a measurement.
{"formula": "C2H6O2", "space_group": "P2_12_12_1", "property": "point defect", "of": {"defect": "H vacancy", "site": ["H", "4a", 0.122, 0.1219, 0.3224]}, "method": {"name": "r²SCAN+rVV10 supercell at one k-point, searched from several starting structures in PBEsol, corrected for its size, and set against HSE06's band edges", "program": "VASP 6.6.1, with our DFT code for the band edges and the permittivity, and pydefect 0.10.1 for the correction"}, "notes": ["The remaining notes are on the crystal's structure and ground state.", "In a crystal of molecules, the gap in r²SCAN+rVV10 was typically 35 to 45% narrower than by G₀W₀ in our tests."], "caution": "Some of these results are doubtful; see the notes after them.", "values": {"host_band_gap_eV": 7.44, "stable_charges": [1, 0, -1], "transition_levels": [{"charges": "+1/0", "above_valence_band_eV": 3.31, "below_conduction_band_eV": 4.12}, {"charges": "0/-1", "above_valence_band_eV": 5.47, "below_conduction_band_eV": 1.96}], "formation_energy_with_fermi_level_at_valence_band_top_eV": {"+1": -1.74, "0": 1.57, "-1": 7.05}, "formation_energy_with_fermi_level_in_mid_gap_eV": 1.57, "growth_for_these_energies": {"chemical_potentials_from_elements_at_0_K_eV": {"H": -0.32}, "in_equilibrium_with": ["the phases into which the crystal would decompose, in its place", "elemental C", "solid CH₄ from the Materials Project"]}, "unpaired_electrons": {"+1": 0, "0": 1, "-1": 0}, "capture_of_a_carrier": {"charge_before": 1, "captures": "electron", "zero_phonon_line_eV": 4.12, "relaxation_energy_eV": 1.91, "mean_phonon_energy_meV": 112, "huang_rhys_factor": null, "classical_barrier_to_nonradiative_capture_eV": 0.64, "emission_peak_if_radiative_eV": 2.21, "emission_width_at_300_K_eV": 1.1}}, "structure": {"cell": {"a": 4.803, "b": 6.724, "c": 9.124}, "sites": [["C", "4a", 0.0257, -0.0099, 0.3712], ["C", "4a", 0.1009, 0.9786, 0.5315], ["H", "4a", 0.0122, 0.8437, 0.5798], ["H", "4a", 0.0934, 0.6014, 0.8026], ["H", "4a", 0.1069, 0.8591, 0.3144], ["H", "4a", 0.122, 0.1219, 0.3224], ["H", "4a", 0.1612, 0.3726, 0.6228], ["H", "4a", 0.1717, 0.0289, 0.0421], ["O", "4a", 0.0054, 0.649, 0.894], ["O", "4a", 0.2318, 0.5056, 0.6502]], "relaxed_in": "r²SCAN+rVV10", "starting_structure": "a measured one from the Crystallography Open Database"}, "ground_state": {"method": "r²SCAN+rVV10", "program": "our DFT code", "energy_above_hull_meV_per_atom": 157, "magnetic_order": "none"}, "notes_on_the_results": {"notes": ["Charges from +3 to −1 were calculated, in a supercell of 160 atoms whose images lie 11.3 Å apart. There, at one mean-value k-point, away from Γ, VASP relaxed ten defect structures with PBEsol, and then, with r²SCAN+rVV10, the best at each charge that the defect held. A relaxation stops, often at its first step in the second functional, once it is predicted to gain under 4 meV more in the first or 8 meV in the second, and that gain is counted. One that runs out of steps may have up to 50 meV left. The size correction (after Kumagai and Oba) uses a static permittivity of 2.9 to 3.4 by axis. Of two sites it is on the one that is lowest at a charge of +1, by 0.35 eV in PBEsol. Its other charges were started only there, and on another site its levels may differ. Of the six sites that H has, only three were calculated.", "Aligned by the mean electrostatic potential, HSE06's valence-band top lies 0.82 eV below r²SCAN+rVV10's, and its conduction-band bottom 0.51 eV above r²SCAN+rVV10's, whose gap is 6.11 eV with the supercell's settings. Unless it is said below, a deep level stays put while those edges move, so its depth changes by that edge's shift.", "At a charge of +1, its nearest C (at first 1.09 Å away) moves about 0.35 Å outwards, and 4 atoms have between them formed 2 H–O bonds of 0.99 to 1.04 Å. At a charge of 0, with one unpaired electron and 70% of the atoms' spin on one C, its nearest C (at first 1.09 Å away) moves about 0.05 Å outwards. At a charge of −1, its nearest C (at first 1.09 Å away) moves about 0.15 Å inwards.", "By these energies the crystal can't form from H₂ and O₂ at 1000 K and 1 bar (−0.71 eV for H and −1.10 eV for O), so, of the growths that its competing phases allow, the one that needs the least of those gases is taken, whether or not it is the best. These energies put the crystal 157 meV per atom above its competing phases of other formulas, so it is taken as level with them, which narrows the chemical potentials' range or fixes them.", "At a charge of +1 the defect can capture an electron from the conduction-band bottom, which frees 4.12 eV. The atoms then move, by 3.5 amu^½ Å in mass-weighted distance, and give 1.91 eV to phonons, so the emission peaks at 2.21 eV. Of that relaxation, 0.20 eV is the correction for the cell's size, mostly for the ions' polarisation beyond it. The motion and its forces are only those within the cell. By the forces that set off that motion, the phonons' mean energy is 112 meV, and so the Huang–Rhys factor is 17. That makes the band 1.09 eV wide at half its height in the cold, and 1.10 eV at 300 K. The two states' parabolas cross 0.64 eV up, which is the classical barrier to capture without light. Any error in HSE06's gap passes into these energies. Stiff modes rule the phonons' mean energy, and far softer ones the atoms' motion, so that Huang–Rhys factor can't be trusted. In our tests in GaN, this method's emission peaks were 0.15 to 0.9 eV too low.", "It didn't settle on every site, so a lower one may have been missed.", "With the Fermi level less than 1.74 eV above the valence-band top, or less than 0.39 eV below the conduction-band bottom, its energy is below zero, so it would form until it had pushed the Fermi level back. No growth is in equilibrium with so unstable a crystal. Its own atoms' chemical potentials are on average 0.16 eV higher than those that are used, and one element's may be many times that, which would shift the formation energies, but not the levels.", "HSE06 often makes so wide a gap too narrow, by a few tenths of an eV or, in the widest, by over 2 eV, so levels may lie further from one edge or both than is given, and one just inside the true gap may be missed. The edges' error also passes into the formation energies of charged states, and of those with a shallow or localised carrier.", "The remaining notes are on the crystal's structure and ground state.", "Its volume ends 8% smaller than in the measured structure from which it began. The calculation leaves out thermal and zero-point expansion."], "on_the_method": {"known_error": "This sort of defect wasn't checked systematically, but donors' levels deeper than 0.1 eV were 0.4 eV from measured ones on average, and anion vacancies' 0.6 eV; formation energies were 0.5 eV off for Schottky and Frenkel pairs, nearly all in halides, and a like calculation of neutral oxygen vacancies was 0.8 eV off."}}, "run_times": {"this_property": ["Our DFT code, r²SCAN single point (40 atoms, 36 k-points): 8 s on 4 vCPUs (Intel Xeon).", "Our DFT code, r²SCAN single point (40 atoms, 120 k-points): 8 s on 16 vCPUs (AMD EPYC).", "Our DFT code, r²SCAN single point with band energies, 2 runs (40 atoms): 10 s (90 k-points, bands at 4 k-points) and 13 s (36 k-points, bands at 69 k-points) on 16 vCPUs.", "Our DFT code, r²SCAN single point with band energies (40 atoms, 36 k-points, bands at 10 k-points): 17 s on 4 vCPUs (Intel Xeon).", "Our DFT code, HSE06 single point with band energies (40 atoms, 16 k-points, bands at 1 k-point): 62 s on 16 vCPUs (Intel Xeon).", "Our DFT code, r²SCAN DFPT Γ-point phonons, permittivity and Born charges with their ground state (40 atoms, 36 k-points, further k-points of its own for the field's response): 67 s on 16 vCPUs (Intel Xeon).", "pydefect, finite-size charge corrections, 9 runs: 2 to 4 s each on 4 vCPUs, summing to 22 s.", "Its runs, timed or not, include those on the perfect crystal, and any on an element, but not those behind its hull of competing phases."]}}